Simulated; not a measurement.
{"formula": "Ba8RhIn2", "space_group": "C2/m", "property": "a calculation that gave no result", "of": {"calculation": "the analysis of the Fermi level", "settings": {"has_empty_d": true}}, "method": {"name": "the analysis of the Fermi level, for the crystal as relaxed in r²SCAN", "program": "dft"}, "notes": ["The remaining notes are on the crystal's structure and ground state.", "r²SCAN can give a metal moments that are too large, or that the real one lacks, and can choose the wrong order."], "caution": "The crystal's structure or ground state is in some doubt; see the notes after the results.", "structure": {"cell": {"a": 25.916, "b": 4.677, "c": 9.314, "beta": 92.8}, "sites": [["Ba", "4i", 0.1072, 0, 0.5207], ["Ba", "4i", 0.1177, 0, 0.0026], ["Ba", "4i", 0.2604, 0, 0.2752], ["Ba", "4i", 0.4898, 0, 0.7845], ["Rh", "2a", 0, 0, 0], ["In", "4i", 0.3421, 0, 0.718]], "relaxed_in": "r²SCAN", "starting_structure": "a calculated one from the Alexandria database"}, "ground_state": {"method": "r²SCAN", "program": "dft", "energy_above_hull_meV_per_atom": 51, "magnetic_order": "ferrimagnetic", "kind_of_order_is_decided_in_this_method": false}, "notes_on_the_results": {"notes": ["The DFT code has no result, since this run didn't finish.", "The remaining notes are on the crystal's structure and ground state.", "The magnetic order is undecided, since a rougher run with opposed spins, which are slight within the atomic spheres, ended near or below parallel spins and wasn't followed up.", "In its magnetic order, a distortion shifts atoms by up to 0.09 Å, which is averaged out in the structure that is given."]}, "run_times": {"this_calculation": ["r²SCAN single point with density of states (22 atoms, 192 k-points, 784-point k-mesh for the density of states, spin-polarised): 53 min on 16 vCPUs (AMD EPYC).", "r²SCAN single point with density of states (22 atoms, 192 k-points, 784-point k-mesh for the density of states, spin-polarised): 34 min on 32 vCPUs (Intel Xeon).", "r²SCAN single point with density of states, with its SCF unconverged (22 atoms, 192 k-points, 784-point k-mesh for the density of states, spin-polarised): 33 min on 16 vCPUs (AMD EPYC).", "r²SCAN single point with density of states, with its SCF unconverged, 2 runs (22 atoms, 432 k-points, 784-point k-mesh for the density of states, spin-polarised): 33 to 65 min each on 32 vCPUs (AMD EPYC).", "r²SCAN single point with density of states, out of memory (22 atoms, 432 k-points, 784-point k-mesh for the density of states, spin-polarised): 5 s on 32 vCPUs (AMD EPYC).", "Together these used 93 vCPU-hours."]}}